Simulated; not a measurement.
{"material": "La₀.₅Bi₀.₅Sc₀.₂₅Y₀.₇₅O₃/LaGa₀.₅Y₀.₅O₃ on LaGa₀.₅Y₀.₅O₃(001)", "family": "junctions of perovskite oxides", "design": {"substrate": "LaGa0.5Y0.5O3", "face": "001", "first": "La0.5Bi0.5Sc0.25Y0.75O3", "second": "LaGa0.5Y0.5O3"}, "junction": "La₀.₅Bi₀.₅Sc₀.₂₅Y₀.₇₅O₃/LaGa₀.₅Y₀.₅O₃ on LaGa₀.₅Y₀.₅O₃(001)", "structure": "perovskite", "substrate": "LaGa₀.₅Y₀.₅O₃", "face": "(001)", "method": {"program": "dft", "version": "0.2.0 for most permittivities and relaxations of superlattices", "settings": "PAW at 520 eV. Each layer is relaxed in r²SCAN as a strained bulk crystal. Its band edges are those of a dielectric-dependent hybrid, which is PBE0 with its share of exact exchange set once to the inverse of the layer's electronic permittivity in r²SCAN. r²SCAN adds the shifts from a finer k-mesh and from spin–orbit coupling. The potentials at the atoms of an r²SCAN superlattice line up the two layers, whose middles are held while the interfaces relax, and the barriers are the mean of its two interfaces'."}, "check_against_measurements": {"summary": "The barrier for holes was compared with five measured junctions (Schafranek et al., 2011; Treske et al., 2015; Baniecki et al., 2017; Kim et al., 2019; Hoffmann et al., 2026), which are too few for a verdict. Two of the five are photoemission values that their authors think 0.3 and 0.4 eV too small, and two more junctions were left out since laboratories disagree. Its mean error was 0.58 eV in a value, more than the measured values' mean size of 0.34 eV, and 0.43 eV in a change between two junctions, which beats predicting no change (0.73 eV) only through one of the five. Two barriers calculated as 1.1 eV were measured as 0.16 and 0.30 eV, and one calculated as −0.54 eV as 0.15 eV. HSE06, which hadn't been chosen beforehand, did better on the same five, with 0.37 eV in a value and 0.16 eV in a change. The barrier for electrons did worse than predicting no change, with a mean error of 1.2 eV on six junctions, whose values were derived from valence offsets and gaps, or from tunnelling fits that their authors call underestimates (Kim et al., 2017 and 2019; Cho et al., 2021). Alloys and the gaps are unchecked.", "properties": {"barrier for holes": {"bar": "missed, with too few cases, an error in a change of 0.43 eV, against a bar of 0.35 and 0.73 for predicting no change, and an error in a value of 0.58 eV, against a bar of 0.17", "least_change_taken_as_resolved": "0.75 eV"}}, "failed": {"barrier for electrons": "an error in a change of 0.83 eV, against a bar of 0.13 and 0.27 for predicting no change"}}, "warnings": "An alloy is one small ordered cell, the interfaces are undoped, and the atoms don't vibrate. Whether a layer could be grown, or would relax its strain, separate or take another structure, is untested. Each bulk layer keeps a centre of inversion, so a ferroelectric is calculated unpolarised. The superlattice's free planes can polarise. In five junctions with a titanate, barring their moves in the plane changed the r²SCAN line-up by up to 0.05 eV. Relaxed in the DFT code's r²SCAN, eleven alloys' lattice constants lay from 0.1% below to 0.8% above the interpolated ones, so an alloy's strains can be out by that much. Two B cations in equal amounts are in rock-salt order, whose gap may be far from a random alloy's. The layers share an AO plane at one interface and a BO₂ plane at the other, and the barriers are the mean of the two. Those planes leave no charge even where the cations' valences differ, so any electron gas is left out.", "definitions": "The barrier for electrons is the second layer's conduction edge less the first's, and that for holes is the first's valence edge less the second's. Of the four methods, the last is the result, and the only one that the check against measurements speaks of. The substrate only sets the lattice in the plane. Strain is positive under tension, against a lattice that in an alloy is interpolated linearly between calculated ones.", "barriers_from_the_first_layer_into_the_second_eV": {"r²SCAN": {"electrons": 1.506, "holes": 0.106}, "HSE06": {"electrons": 1.871, "holes": 0.343}, "dielectric-dependent hybrid": {"electrons": 1.911, "holes": 0.392}, "that hybrid with spin–orbit coupling": {"electrons": 2.203, "holes": 0.377}}, "calculated_alignment": "straddling (type I)", "layers": [{"material": "La₀.₅Bi₀.₅Sc₀.₂₅Y₀.₇₅O₃", "is_an_ordered_model_of_an_alloy": true, "strains_along_the_cell_vectors_in_the_plane_percent": [-2.75, -2.75], "principal_strains_in_the_plane_percent": [-2.75, -2.75], "strain_along_the_growth_percent": 5.23, "mean_bonds_A": {"Sc–O": 2.118, "Y–O": 2.234}, "mean_B_O_B_angles_degrees": {"in the plane": 140.6, "across the plane": 148.0}, "electronic_permittivity_r2scan": 4.72, "share_of_exact_exchange": 0.212, "orbitals_of_the_edges_r2scan": {"valence": {"O 2p": 0.79, "La 4f": 0.006, "Bi 6s": 0.14, "Bi 6p": 0.054}, "conduction": {"O 2s": 0.079, "O 2p": 0.094, "Sc 4s": 0.009, "Sc 3d": 0.083, "Y 5s": 0.029, "Y 4d": 0.121, "La 6s": 0.045, "La 5d": 0.048, "La 4f": 0.008, "Bi 6s": 0.039, "Bi 6p": 0.435}}, "gap_eV": {"r²SCAN": 3.257, "HSE06": 3.947, "dielectric-dependent hybrid": 4.368, "that hybrid with spin–orbit coupling": 4.091}, "structure_before_relaxing_A": {"symbols": ["O", "O", "O", "O", "O", "O", "O", "O", "O", "O", "O", "O", "Sc", "Y", "Y", "Y", "La", "Bi", "La", "Bi"], "cell": [[5.755, 0.0, 0.0], [0.0, 5.755, 0.0], [0.0, 0.0, 8.510427]], "positions": [[1.294875, 1.582625, -0.212769], [4.172375, 1.294875, 0.212769], [1.582625, 4.460125, -0.212769], [4.460125, 4.172375, 0.212769], [0.287739, 0.0, 2.127607], [2.589761, 2.8775, 2.127607], [1.294875, 1.582625, 4.467982], [4.172375, 1.294875, 4.042445], [1.582625, 4.460125, 4.467982], [4.460125, 4.172375, 4.042445], [-0.287739, 0.0, 6.38282], [3.165239, 2.8775, 6.38282], [0.0, 0.0, 0.0], [2.8775, 2.8775, 0.0], [0.0, 0.0, 4.255213], [2.8775, 2.8775, 4.255213], [2.8775, 0.0, 2.127607], [0.0, 2.8775, 2.127607], [2.8775, 0.0, 6.38282], [0.0, 2.8775, 6.38282]]}, "structure_after_relaxing_A": {"symbols": ["O", "O", "O", "O", "O", "O", "O", "O", "O", "O", "O", "O", "Sc", "Y", "Y", "Y", "La", "Bi", "La", "Bi"], "cell": [[5.755, 0.0, 0.0], [0.0, 5.755, 0.0], [0.012194, 0.072848, 8.806913]], "positions": [[1.125958, 1.736853, 8.309992], [4.018514, 1.045434, 0.442963], [1.74868, 4.782414, 8.363949], [4.641236, 4.090995, 0.496921], [0.575767, -0.272256, 2.122202], [2.302537, 3.119069, 2.19224], [1.111447, 1.810652, 5.07829], [3.874788, 1.030981, 3.912141], [1.892405, 4.796867, 4.894771], [4.655747, 4.017196, 3.728623], [5.191427, 0.345104, 6.684711], [3.464657, 2.708779, 6.614673], [0.0, 0.0, -0.0], [2.8775, 2.8775, -0.0], [0.006097, 0.036424, 4.403456], [2.883597, 2.913924, 4.403456], [3.007547, -0.167633, 2.151911], [0.042189, 3.187649, 2.104481], [2.759647, 0.240481, 6.655002], [-0.029996, 2.640198, 6.702431]]}}, {"material": "LaGa₀.₅Y₀.₅O₃", "is_an_ordered_model_of_an_alloy": true, "strains_along_the_cell_vectors_in_the_plane_percent": [0.0, 0.0], "principal_strains_in_the_plane_percent": [0.0, 0.0], "strain_along_the_growth_percent": 0.41, "mean_bonds_A": {"Ga–O": 2.013, "Y–O": 2.229}, "mean_B_O_B_angles_degrees": {"in the plane": 148.3, "across the plane": 146.3}, "electronic_permittivity_r2scan": 4.45, "share_of_exact_exchange": 0.225, "orbitals_of_the_edges_r2scan": {"valence": {"O 2p": 0.949, "La 5p": 0.025, "La 5d": 0.013}, "conduction": {"O 2s": 0.019, "O 2p": 0.042, "Ga 4p": 0.017, "Y 4d": 0.204, "La 5d": 0.243, "La 4f": 0.471}}, "gap_eV": {"r²SCAN": 4.87, "HSE06": 6.161, "dielectric-dependent hybrid": 6.67, "that hybrid with spin–orbit coupling": 6.672}, "structure_before_relaxing_A": {"symbols": ["O", "O", "O", "O", "O", "O", "O", "O", "O", "O", "O", "O", "Ga", "Y", "Y", "Ga", "La", "La", "La", "La"], "cell": [[5.755, 0.0, 0.0], [0.0, 5.755, 0.0], [0.0, 0.0, 8.138]], "positions": [[1.294875, 1.582625, -0.20347], [4.172375, 1.294875, 0.20347], [1.582625, 4.460125, -0.20347], [4.460125, 4.172375, 0.20347], [0.287722, 0.0, 2.0345], [2.589778, 2.8775, 2.0345], [1.294875, 1.582625, 4.27247], [4.172375, 1.294875, 3.86553], [1.582625, 4.460125, 4.27247], [4.460125, 4.172375, 3.86553], [-0.287722, 0.0, 6.1035], [3.165222, 2.8775, 6.1035], [0.0, 0.0, 0.0], [2.8775, 2.8775, 0.0], [0.0, 0.0, 4.069], [2.8775, 2.8775, 4.069], [2.8775, 0.0, 2.0345], [0.0, 2.8775, 2.0345], [2.8775, 0.0, 6.1035], [0.0, 2.8775, 6.1035]]}, "structure_after_relaxing_A": {"symbols": ["O", "O", "O", "O", "O", "O", "O", "O", "O", "O", "O", "O", "Ga", "Y", "Y", "Ga", "La", "La", "La", "La"], "cell": [[5.755, 0.0, 0.0], [0.0, 5.755, 0.0], [0.120822, 0.0, 8.171744]], "positions": [[1.206693, 1.63403, 7.724185], [4.165321, 1.117403, 0.448086], [1.710501, 4.637597, 7.723658], [4.669129, 4.12097, 0.447559], [0.617672, 0.181581, 1.928787], [2.320239, 3.059081, 2.157085], [1.348232, 1.760097, 4.533958], [4.023782, 1.24347, 3.638313], [1.85204, 4.51153, 4.533431], [4.52759, 3.994903, 3.637786], [5.25815, -0.181581, 6.242957], [3.555583, 2.695919, 6.014659], [0.0, 0.0, -0.0], [2.8775, 2.8775, 0.0], [0.060411, -0.0, 4.085872], [2.937911, 2.8775, 4.085872], [2.977063, -0.239508, 2.06608], [-0.039152, 2.637992, 2.019792], [2.898759, 0.239508, 6.105664], [0.159974, 3.117008, 6.151952]]}}], "superlattice": {"thicknesses_A": {"La₀.₅Bi₀.₅Sc₀.₂₅Y₀.₇₅O₃": 24.2, "LaGa₀.₅Y₀.₅O₃": 26.6}, "atoms_held": [1, 3, 6, 8, 11, 14, 17, 20, 23, 26, 29, 31, 34, 36, 39, 42, 45, 48, 51, 53, 56, 59, 63, 66, 70, 73, 76, 79, 82, 85, 89, 92, 95, 98, 102, 105, 108, 111, 115, 118], "structure_before_relaxing_A": {"symbols": ["O", "O", "O", "O", "O", "O", "O", "O", "O", "O", "O", "O", "O", "O", "O", "O", "O", "O", "O", "O", "O", "O", "O", "O", "O", "O", "O", "O", "O", "O", "O", "O", "O", "Sc", "Sc", "Sc", "Y", "Y", "Y", "Y", "Y", "Y", "Y", "Y", "La", "La", "La", "Bi", "Bi", "Bi", "La", "La", "Bi", "Bi", "Bi", "O", "O", "O", "O", "O", "O", "O", "O", "O", "O", "O", "O", "O", "O", "O", "O", "O", "O", "O", "O", "O", "O", "O", "O", "O", "O", "O", "O", "O", "O", "O", "O", "O", "O", "O", "O", "O", "O", "O", "Ga", "Ga", "Ga", "Y", "Y", "Y", "Y", "Y", "Y", "Y", "Ga", "Ga", "Ga", "La", "La", "La", "La", "La", "La", "La", "La", "La", "La", "La", "La", "La"], "cell": [[5.755, 0.0, 0.0], [0.0, 5.755, 0.0], [0.426205, 0.200332, 50.777179]], "positions": [[1.539969, 1.864337, 50.280258], [1.125958, 1.736853, 8.309992], [1.138152, 1.809701, 17.116905], [4.030708, 1.118282, 9.249876], [4.042902, 1.19113, 18.056789], [2.162691, 4.909898, 50.334215], [1.74868, 4.782414, 8.363949], [1.760874, 4.855262, 17.170862], [4.65343, 4.163843, 9.303834], [4.665624, 4.236691, 18.110747], [0.575767, 5.482744, 2.122202], [0.587961, 5.555592, 10.929115], [0.600155, 5.62844, 19.736028], [2.302537, 3.119069, 2.19224], [2.314731, 3.191917, 10.999153], [2.326925, 3.264765, 19.806066], [1.111447, 1.810652, 5.07829], [1.123641, 1.8835, 13.885203], [1.135835, 1.956348, 22.692116], [3.874788, 1.030981, 3.912141], [3.886982, 1.103829, 12.719054], [3.899176, 1.176677, 21.525967], [1.892405, 4.796867, 4.894771], [1.904599, 4.869715, 13.701684], [1.916793, 4.942563, 22.508597], [4.655747, 4.017196, 3.728623], [4.667941, 4.090044, 12.535536], [4.680135, 4.162892, 21.342449], [5.191427, 0.345104, 6.684711], [5.203621, 0.417952, 15.491624], [3.464657, 2.708779, 6.614673], [3.476851, 2.781627, 15.421586], [3.489045, 2.854475, 24.228499], [0.0, 0.0, 0.0], [5.767194, 0.072848, 8.806913], [5.779388, 0.145696, 17.613826], [2.889694, 2.950348, 8.806913], [2.901888, 3.023196, 17.613826], [5.761097, 0.036424, 4.403456], [5.773291, 0.109272, 13.210369], [5.785485, 0.18212, 22.017282], [2.883597, 2.913924, 4.403456], [2.895791, 2.986772, 13.210369], [2.907985, 3.05962, 22.017282], [3.007547, 5.587367, 2.151911], [3.019741, 5.660215, 10.958824], [3.031935, 5.733063, 19.765737], [0.042189, 3.187649, 2.104481], [5.809383, 3.260497, 10.911394], [5.821577, 3.333345, 19.718307], [2.759647, 0.240481, 6.655002], [2.771841, 0.313329, 15.461915], [5.725004, 2.640198, 6.702431], [5.737198, 2.713046, 15.509344], [5.749392, 2.785894, 24.316257], [1.14961, 1.834362, 25.814388], [1.270432, 1.834362, 33.986132], [1.391254, 1.834362, 42.157876], [4.22906, 1.317735, 26.710033], [4.349882, 1.317735, 34.881777], [4.470704, 1.317735, 43.053521], [4.165321, 1.117403, 0.448086], [1.653418, 4.837929, 25.813861], [1.77424, 4.837929, 33.985605], [1.895062, 4.837929, 42.157349], [4.732868, 4.321302, 26.709506], [4.85369, 4.321302, 34.88125], [4.974512, 4.321302, 43.052994], [4.669129, 4.12097, 0.447559], [0.681411, 0.381913, 28.190734], [0.802233, 0.381913, 36.362478], [0.923055, 0.381913, 44.534222], [2.383978, 3.259413, 28.419032], [2.5048, 3.259413, 36.590776], [2.625622, 3.259413, 44.76252], [1.411971, 1.960429, 30.795905], [1.532793, 1.960429, 38.967649], [1.653615, 1.960429, 47.139393], [4.087521, 1.443802, 29.90026], [4.208343, 1.443802, 38.072004], [4.329165, 1.443802, 46.243748], [1.915779, 4.711862, 30.795378], [2.036601, 4.711862, 38.967122], [2.157423, 4.711862, 47.138866], [4.591329, 4.195235, 29.899733], [4.712151, 4.195235, 38.071477], [4.832973, 4.195235, 46.243221], [5.201067, 5.773751, 24.33316], [5.321889, 5.773751, 32.504904], [5.442711, 5.773751, 40.676648], [5.563533, 5.773751, 48.848392], [3.619322, 2.896251, 32.276606], [3.740144, 2.896251, 40.44835], [3.860966, 2.896251, 48.620094], [5.818739, 0.200332, 26.261947], [5.939561, 0.200332, 34.433691], [6.060383, 0.200332, 42.605435], [2.941239, 3.077832, 26.261947], [3.062061, 3.077832, 34.433691], [3.182883, 3.077832, 42.605435], [2.8775, 2.8775, 0.0], [5.87915, 0.200332, 30.347819], [5.999972, 0.200332, 38.519563], [6.120794, 0.200332, 46.691307], [3.00165, 3.077832, 30.347819], [3.122472, 3.077832, 38.519563], [3.243294, 3.077832, 46.691307], [3.040802, 5.715824, 28.328027], [3.161624, 5.715824, 36.499771], [3.282446, 5.715824, 44.671515], [5.779587, 2.838324, 28.281739], [5.900409, 2.838324, 36.453483], [6.021231, 2.838324, 44.625227], [2.841676, 0.43984, 24.195867], [2.962498, 0.43984, 32.367611], [3.08332, 0.43984, 40.539355], [3.204142, 0.43984, 48.711099], [5.978713, 3.31734, 32.413899], [0.344535, 3.31734, 40.585643], [0.465357, 3.31734, 48.757387]]}, "structure_after_relaxing_A": {"symbols": ["O", "O", "O", "O", "O", "O", "O", "O", "O", "O", "O", "O", "O", "O", "O", "O", "O", "O", "O", "O", "O", "O", "O", "O", "O", "O", "O", "O", "O", "O", "O", "O", "O", "Sc", "Sc", "Sc", "Y", "Y", "Y", "Y", "Y", "Y", "Y", "Y", "La", "La", "La", "Bi", "Bi", "Bi", "La", "La", "Bi", "Bi", "Bi", "O", "O", "O", "O", "O", "O", "O", "O", "O", "O", "O", "O", "O", "O", "O", "O", "O", "O", "O", "O", "O", "O", "O", "O", "O", "O", "O", "O", "O", "O", "O", "O", "O", "O", "O", "O", "O", "O", "O", "Ga", "Ga", "Ga", "Y", "Y", "Y", "Y", "Y", "Y", "Y", "Ga", "Ga", "Ga", "La", "La", "La", "La", "La", "La", "La", "La", "La", "La", "La", "La", "La"], "cell": [[5.755, 0.0, 0.0], [0.0, 5.755, 0.0], [0.426205, 0.200332, 50.777179]], "positions": [[1.529599, 1.8732, 50.307266], [1.125958, 1.736853, 8.309992], [1.149347, 1.805736, 17.105727], [4.030708, 1.118282, 9.249876], [4.045872, 1.190641, 18.053937], [2.032867, 4.807299, 50.308919], [1.74868, 4.782414, 8.363949], [1.768957, 4.861977, 17.188267], [4.65343, 4.163843, 9.303834], [4.672347, 4.241222, 18.096013], [0.573096, 5.488254, 2.216719], [0.587961, 5.555592, 10.929115], [0.592705, 5.627887, 19.749607], [2.337399, 3.160351, 2.280947], [2.314731, 3.191917, 10.999153], [2.352421, 3.276584, 19.804652], [1.078017, 1.840311, 5.264588], [1.123641, 1.8835, 13.885203], [1.117364, 1.962185, 22.786132], [3.721444, 0.949318, 4.096958], [3.886982, 1.103829, 12.719054], [3.745842, 1.071244, 21.623953], [1.694617, 4.65619, 5.146824], [1.904599, 4.869715, 13.701684], [1.731944, 4.79519, 22.655259], [4.614042, 4.065125, 3.799918], [4.667941, 4.090044, 12.535536], [4.649272, 4.186128, 21.333864], [5.100444, -0.192579, 6.73275], [5.203621, 0.417952, 15.491624], [3.676081, 2.70038, 6.649036], [3.476851, 2.781627, 15.421586], [3.682792, 2.819354, 24.141912], [-0.012816, 0.075754, 0.057269], [5.767194, 0.072848, 8.806913], [5.779526, 0.153334, 17.603315], [2.889694, 2.950348, 8.806913], [2.90732, 3.022738, 17.612861], [5.712217, 0.117915, 4.559782], [5.773291, 0.109272, 13.210369], [5.733235, 0.253489, 22.091281], [2.883458, 2.922476, 4.509586], [2.895791, 2.986772, 13.210369], [2.901936, 3.045082, 22.019628], [3.00812, 5.579755, 2.230734], [3.019741, 5.660215, 10.958824], [3.028569, 5.72408, 19.736747], [0.06185, 3.26827, 2.205886], [5.809383, 3.260497, 10.911394], [5.834745, 3.399709, 19.736633], [2.799073, 0.298297, 6.711571], [2.771841, 0.313329, 15.461915], [5.88196, 3.176794, 6.774626], [5.737198, 2.713046, 15.509344], [5.897506, 3.313139, 24.312039], [1.101163, 1.856475, 25.810123], [1.270432, 1.834362, 33.986132], [1.392277, 1.837141, 42.162148], [4.207996, 1.303568, 26.737104], [4.349882, 1.317735, 34.881777], [4.475342, 1.320985, 43.059878], [3.929781, 0.980116, 0.456014], [1.667501, 4.864365, 25.882291], [1.77424, 4.837929, 33.985605], [1.895193, 4.839048, 42.160971], [4.712922, 4.33599, 26.74465], [4.85369, 4.321302, 34.88125], [4.975075, 4.326876, 43.058505], [4.669905, 4.058391, 0.562816], [0.671907, 0.40035, 28.191759], [0.802233, 0.381913, 36.362478], [0.930341, 0.38403, 44.538647], [2.392953, 3.235717, 28.41503], [2.5048, 3.259413, 36.590776], [2.632565, 3.264979, 44.768597], [1.408077, 1.95619, 30.797598], [1.532793, 1.960429, 38.967649], [1.678888, 1.955314, 47.150983], [4.081628, 1.433466, 29.919534], [4.208343, 1.443802, 38.072004], [4.347884, 1.459527, 46.253304], [1.915079, 4.706197, 30.78651], [2.036601, 4.711862, 38.967122], [2.159978, 4.706497, 47.149039], [4.595569, 4.181722, 29.913499], [4.712151, 4.195235, 38.071477], [4.842536, 4.200733, 46.247368], [5.134005, 5.737068, 24.278445], [5.321181, 5.771611, 32.507705], [5.442711, 5.773751, 40.676648], [5.537714, 5.745506, 48.843371], [3.615606, 2.894275, 32.281553], [3.740144, 2.896251, 40.44835], [3.893856, 2.903026, 48.672722], [5.773806, 0.191171, 26.24579], [5.939561, 0.200332, 34.433691], [6.062928, 0.203383, 42.605756], [2.962295, 3.072073, 26.26294], [3.062061, 3.077832, 34.433691], [3.185291, 3.080403, 42.6084], [2.872325, 2.875622, 0.072883], [5.872996, 0.194224, 30.348484], [5.999972, 0.200332, 38.519563], [6.131037, 0.20833, 46.690006], [3.002875, 3.067583, 30.350765], [3.122472, 3.077832, 38.519563], [3.263554, 3.084431, 46.710825], [3.023045, 5.70504, 28.342161], [3.161624, 5.715824, 36.499771], [3.291196, 5.720227, 44.680576], [5.783698, 2.828683, 28.290709], [5.900409, 2.838324, 36.453483], [6.029665, 2.846612, 44.622435], [2.802074, 0.408546, 24.211432], [2.961163, 0.43736, 32.365335], [3.08332, 0.43984, 40.539355], [3.21161, 0.454338, 48.742085], [5.975772, 3.313378, 32.411612], [0.344535, 3.31734, 40.585643], [0.50042, 3.337973, 48.737297]]}}, "run_times": ["r²SCAN relaxation of a strained layer in the DFT code, 4 runs (20 atoms): 103 to 262 s each on 16 vCPUs (AMD EPYC, Intel Xeon).", "r²SCAN bands and permittivity of a strained layer in the DFT code, 2 runs (20 atoms): 185 to 239 s each on 16 vCPUs (Intel Xeon).", "r²SCAN, HSE06, dielectric-dependent hybrid and spin–orbit levels of a strained layer in the DFT code, 2 runs (20 atoms): 222 to 373 s each on 16 vCPUs (Intel Xeon).", "r²SCAN relaxation of the superlattice (120 atoms): 475 s on 16 vCPUs (Intel Xeon)."]}